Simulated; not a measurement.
{"formula": "Zn7P10", "space_group": "Fdd2", "property": "point defect", "of": {"defect": "P vacancy", "site": ["P", "16b", 0.0439, 0.4402, 0.8615]}, "method": {"name": "r²SCAN supercell at one k-point, searched from several starting structures in PBEsol, corrected for its size, and set against HSE06's band edges", "program": "VASP 6.6.1, with our DFT code for the band edges and the permittivity, and pydefect 0.10.1 for the correction"}, "notes": ["The remaining notes are on the crystal's structure and ground state.", "The gap in r²SCAN is typically 20 to 30% too narrow, by our tests."], "caution": "Some of these results are doubtful; see the notes after them.", "structure": {"cell": {"a": 21.507, "b": 26.074, "c": 4.36}, "sites": [["Zn", "8a", 0, 0, 0], ["Zn", "16b", 0.0002, 0.2019, 0.4709], ["Zn", "16b", 0.1117, 0.2896, 0.6666], ["Zn", "16b", 0.1204, 0.4226, 0.2698], ["P", "16b", 0.036, 0.1376, 0.821], ["P", "16b", 0.0416, 0.0611, 0.6375], ["P", "16b", 0.0439, 0.4402, 0.8615], ["P", "16b", 0.0497, 0.3696, 0.5967], ["P", "16b", 0.0798, 0.2482, 0.2149]], "relaxed_in": "r²SCAN", "starting_structure": "a calculated one from the Materials Cloud three-dimensional crystals database, as copied in the data set Massive Atomic Diversity"}, "values": {"host_band_gap_eV": 2.12, "stable_charges": [1, -1], "further_charges_may_be_stable": true, "transition_levels": [{"charges": "+1/-1", "above_valence_band_eV": 0.93, "below_conduction_band_eV": 1.18}], "formation_energy_with_fermi_level_at_valence_band_top_eV": {"+1": 0.62, "0": 1.68, "-1": 2.48}, "formation_energy_with_fermi_level_in_mid_gap_eV": 1.43, "growth_for_these_energies": {"favours_the_defect": "most", "chemical_potentials_from_elements_at_0_K_eV": {"P": -0.4}, "in_equilibrium_with": ["the phases into which the crystal would decompose, in its place", "solid ZnP₂ from the Materials Project", "solid Zn₃P₂ from the Materials Project"]}, "capture_of_a_carrier": {"charge_before": 1, "captures": "electron", "zero_phonon_line_eV": 1.06, "relaxation_energy_eV": 0.71, "mean_phonon_energy_meV": 18, "huang_rhys_factor": 39.7, "classical_barrier_to_nonradiative_capture_eV": 0.04, "emission_peak_if_radiative_eV": null, "emission_width_at_300_K_eV": null}}, "ground_state": {"method": "r²SCAN", "program": "our DFT code", "energy_above_hull_meV_per_atom": 71, "magnetic_order": "none"}, "notes_on_the_results": {"notes": ["Charges from +3 to −1 were calculated, in a supercell of 102 atoms whose images lie 12.6 Å apart. There, at one mean-value k-point, away from Γ, VASP relaxed 16 defect structures with PBEsol, and then, with r²SCAN, the best at each charge that the defect held. A relaxation stops, often at its first step in the second functional, once it is predicted to gain under 4 meV more in the first or 8 meV in the second, and that gain is counted. One that runs out of steps may have up to 50 meV left. The size correction (after Kumagai and Oba) uses a static permittivity of 18 to 20 by axis. Of three sites it is on the one that is lowest at a charge of +1, by 0.12 and 0.38 eV in PBEsol. Its other charges were started only there, and on another site its levels may differ. Of the five sites that P has, only three were calculated.", "Aligned by the mean electrostatic potential, HSE06's valence-band top lies 0.28 eV below r²SCAN's, and its conduction-band bottom 0.14 eV above r²SCAN's, whose gap is 1.69 eV with the supercell's settings. Unless it is said below, a deep level stays put while those edges move, so its depth changes by that edge's shift.", "The level (+1/−1) takes more than one electron at once (negative U), and there the charge 0 lies 0.12 eV higher.", "At a charge of +1, its 2 nearest P (at first 2.19 Å away) move about 0.55 Å inwards, and its 2 nearest Zn (at first 2.41 to 2.47 Å away) move about 0.5 Å outwards, and two P have formed a bond of 2.34 Å. At a charge of −1, its 2 nearest P (at first 2.19 Å away) move about 0.1 Å inwards, and its 2 nearest Zn (at first 2.41 to 2.47 Å away) move by up to 0.5 Å outwards and 0.2 Å inwards.", "These energies put the crystal 71 meV per atom above its competing phases of other formulas, so it is taken as level with them, which narrows the chemical potentials' range or fixes them.", "At a charge of +1 the defect can capture an electron from the conduction-band bottom, which frees 1.06 eV. The atoms then move, by 5.9 amu^½ Å in mass-weighted distance, and give 0.71 eV to phonons, so the emission peaks at 0.34 eV. Of that relaxation, 0.04 eV is the correction for the cell's size, mostly for the ions' polarisation beyond it. The motion and its forces are only those within the cell. By the forces that set off that motion, the phonons' mean energy is 18 meV, and so the Huang–Rhys factor is 40. That makes the band 0.27 eV wide at half its height in the cold, and 0.46 eV at 300 K. The two states' parabolas cross 0.04 eV up, which is the classical barrier to capture without light. Any error in HSE06's gap passes into these energies. This capture is at the level (+1/0), 1.06 eV above the valence-band top and 1.06 eV below the conduction-band bottom. That isn't among the levels above, since the state at a charge of 0 misses being stable by 0.12 eV where it comes nearest. In that state, with one unpaired electron and 61% of the atoms' spin on two P, its 2 nearest P (at first 2.19 Å away) move about 0.3 Å inwards, and its 2 nearest Zn (at first 2.41 to 2.47 Å away) move by 0.2 to 0.5 Å outwards. Stiff modes rule the phonons' mean energy, so the Huang–Rhys factor is a lower bound. By these energies so much of what the capture frees goes to phonons that it would hardly give light, so its peak and width are only for information. In our tests in GaN, this method's emission peaks were 0.15 to 0.9 eV too low.", "A separate search, for the crystal's doping limits, found this defect lower, with a formation energy at the valence-band top of −0.53 eV at a charge of +3 and 6.12 eV at −3, though perhaps on another site. So a stable charge or a level may be missing or wrong here.", "No growth is in equilibrium with so unstable a crystal. Its own atoms' chemical potentials are on average 0.07 eV higher than those that are used, and one element's may be many times that, which would shift the formation energies, but not the levels."], "on_the_method": {"known_error": "This sort of defect wasn't checked systematically, but donors' levels deeper than 0.1 eV were 0.4 eV from measured ones on average, and anion vacancies' 0.6 eV; formation energies were 0.5 eV off for Schottky and Frenkel pairs, nearly all in halides, and a like calculation of neutral oxygen vacancies was 0.8 eV off."}}, "run_times": {"this_property": ["Our DFT code, r²SCAN single point (34 atoms, 24 k-points): 27 s on 4 vCPUs (AMD EPYC).", "Our DFT code, HSE06 single point with band energies (34 atoms, 24 k-points, bands at 4 k-points): 5.6 min on 32 vCPUs (AMD EPYC).", "Our DFT code, r²SCAN single point with band energies (34 atoms, 40 k-points, bands at 4 k-points): 17 s on 16 vCPUs (AMD EPYC).", "Our DFT code, r²SCAN DFPT Γ-point phonons, permittivity and Born charges with their ground state (34 atoms, 36 k-points, 243-point k-mesh for the density and further k-points of its own for the field's response): 6.6 min on 16 vCPUs (AMD EPYC).", "pydefect, finite-size charge corrections, 33 runs: 2 to 6 s each on 4 vCPUs (Intel Xeon), summing to 88 s.", "Its runs, timed or not, include those on the perfect crystal, and any on an element, but not those behind its hull of competing phases."]}}